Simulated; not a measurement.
{"formula": "SrAu2S2", "space_group": "I4_1/amd", "property": "point defect", "of": {"defect": "Au on Sr's site"}, "method": {"name": "r²SCAN+rVV10 supercell at one k-point, searched from several starting structures in PBEsol, corrected for its size, and set against HSE06's band edges", "program": "VASP 6.6.1, with our DFT code for the band edges and the permittivity, and pydefect 0.10.1 for the correction"}, "notes": ["Charges from +1 to −3 were calculated, in a supercell of 50 atoms whose images lie 11.6 Å apart. There, at one mean-value k-point, away from Γ, VASP relaxed 21 defect structures with PBEsol, and then, with r²SCAN+rVV10, the best at each charge that the defect held. A relaxation stops, often at its first step in the second functional, once it is predicted to gain under 4 meV more in the first or 8 meV in the second, and that gain is counted. One that runs out of steps may have up to 50 meV left. The size correction (after Kumagai and Oba) uses a static permittivity of 10.6 to 13.2 by axis.", "The remaining notes are on the crystal's structure and ground state.", "The gap in r²SCAN+rVV10 is typically 20 to 30% too narrow, by our tests.", "With spin–orbit coupling a gap in r²SCAN+rVV10 is usually too narrow, so it needn't be nearer the real one than the gap without."], "caution": "Some of these results are doubtful; see the notes after them.", "structure": {"origin_choice": 2, "cell": {"a": 6.139, "c": 12.59}, "sites": [["Sr", "4a", 0, 0.75, 0.125], ["Au", "8d", 0, 0, 0.5], ["S", "8e", 0, 0.25, 0.1123]], "relaxed_in": "r²SCAN+rVV10", "starting_structure": "a calculated one, made by putting other elements into a structure from the Materials Project or the Crystallography Open Database and relaxing it with the learned potential PET-OMat"}, "values": {"host_band_gap_eV": 2.43, "stable_charges": [1, -1, -2], "transition_levels": [{"charges": "+1/-1", "above_valence_band_eV": 0.59, "below_conduction_band_eV": 1.83}, {"charges": "-1/-2", "above_valence_band_eV": 2.38, "below_conduction_band_eV": 0.04}], "formation_energy_with_fermi_level_at_valence_band_top_eV": {"+1": 0.86, "0": 1.81, "-1": 2.05, "-2": 4.43, "-3": 7.09}, "formation_energy_with_fermi_level_in_mid_gap_eV": 0.84, "growth_for_these_energies": {"favours_the_defect": "most", "chemical_potentials_from_elements_at_0_K_eV": {"Au": 0.0, "Sr": -4.8}, "in_equilibrium_with": ["the phases into which the crystal would decompose, in its place", "solid AuS from our own calculations", "solid SrS from the Materials Project"]}, "unpaired_electrons": {"+1": 0, "-1": 0, "-2": 1}, "capture_of_a_carrier": {"charge_before": 1, "captures": "electron", "zero_phonon_line_eV": 1.48, "relaxation_energy_eV": 0.78, "mean_phonon_energy_meV": null, "huang_rhys_factor": null, "classical_barrier_to_nonradiative_capture_eV": null, "emission_peak_if_radiative_eV": 0.7, "emission_width_at_300_K_eV": 0.48}}, "ground_state": {"method": "r²SCAN+rVV10", "program": "our DFT code", "energy_above_hull_meV_per_atom": 6, "magnetic_order": "none"}, "notes_on_the_results": {"notes": ["Aligned by the mean electrostatic potential, HSE06's valence-band top lies 0.41 eV below r²SCAN+rVV10's, and its conduction-band bottom 0.23 eV above r²SCAN+rVV10's, whose gap is 1.79 eV with the supercell's settings. These values leave out spin–orbit coupling, which narrows the ground state's gap by 0.19 eV. Unless it is said below, a deep level stays put while those edges move, so its depth changes by that edge's shift.", "The level (+1/−1) takes more than one electron at once (negative U), and there the charge 0 lies 0.36 eV higher.", "At a charge of −1, it has 2 S at 2.32 Å, where Sr had 6 S at 2.99 to 3.07 Å (of which 4 S are now 4.07 to 5.33 Å away), and lies 2.5 Å off the site, and 2 Au atoms have moved 1.2 Å off their sites. At a charge of −2, with one unpaired electron and 50% of the atoms' spin on four Au and one S, it has 2 S at 2.33 Å, where Sr had 6 S at 2.99 to 3.07 Å (of which 4 S are now 4.15 to 5.42 Å away), and lies 2.6 Å off the site, and 2 Au atoms have moved 1.3 Å off their sites. At a charge of +1, it has 4 S at 2.42 Å, where Sr had 6 S at 2.99 to 3.07 Å (of which 2 S are now 3.41 Å away).", "These energies put the crystal 6 meV per atom above its competing phases of other formulas, which is within the functional's error, so it is taken as level with them, which narrows the chemical potentials' range or fixes them.", "At a charge of +1 the defect can capture an electron from the conduction-band bottom, which frees 1.48 eV. The atoms then rearrange, by 44.7 amu^½ Å in mass-weighted distance, and give 0.78 eV to phonons, so the emission peaks at 0.70 eV. Of that relaxation, 0.13 eV is the correction for the cell's size, mostly for the ions' polarisation beyond it. The motion and its forces are only those within the cell. An atom moves by 1.5 Å or more, so that distance is too long if a like site lies nearer. By the forces that set off that motion, the phonons' mean energy is 17 meV, and so the Huang–Rhys factor is 45. That makes the band 0.27 eV wide at half its height in the cold, and 0.48 eV at 300 K. The two states' parabolas cross 0.16 eV up, which is the classical barrier to capture without light. Any error in HSE06's gap passes into these energies. This capture is at the level (+1/0), 0.95 eV above the valence-band top and 1.48 eV below the conduction-band bottom. That isn't among the levels above, since the state at a charge of 0 misses being stable by 0.36 eV where it comes nearest. In that state, with one unpaired electron and 40% of the atoms' spin on four Au, it has 2 S at 2.33 Å, where Sr had 6 S at 2.99 to 3.07 Å (of which 4 S are now 4.09 to 5.38 Å away), and lies 2.6 Å off the site, and 2 Au atoms have moved 1.1 Å off their sites. One pair of parabolas doesn't describe so long a move, so the phonons' energy, the Huang–Rhys factor and the barrier can't be trusted. In our tests in GaN, this method's emission peaks were 0.15 to 0.9 eV too low.", "At a charge of −3 at least one starting structure didn't settle, or rearranged the whole cell, and is left out. Where Au has a partly filled d or f shell, its levels are less sure, since r²SCAN misplaces such a shell. That near the conduction-band bottom, and at so high a charge, (−1/−2) may not lie in the gap at all, given the error of the correction for the cell's size.", "With the Fermi level less than 0.38 eV below the conduction-band bottom its energy is below zero, so it would form until it had pushed the Fermi level back.", "At a charge of −3, where it isn't stable, the last carriers may be the band's own, which only so small a cell holds near the defect. The level (−1/−2) lies inside r²SCAN's own conduction band, and would leave the gap if it moved with that edge to HSE06's. At a charge of −1 and −2 it has moved so far that it is really an interstitial beside a vacancy. Only the nearest neighbours are listed, so longer bonds may be left out. HSE06 often makes so wide a gap too narrow, by a few tenths of an eV or, in the widest, by over 2 eV, so levels may lie further from one edge or both than is given, and one just inside the true gap may be missed. The edges' error also passes into the formation energies of charged states, and of those with a shallow or localised carrier."], "on_the_method": {"known_error": "This sort of defect wasn't checked systematically, but donors' levels deeper than 0.1 eV were 0.4 eV from measured ones on average, and anion vacancies' 0.6 eV; formation energies were 0.5 eV off for Schottky and Frenkel pairs, nearly all in halides, and a like calculation of neutral oxygen vacancies was 0.8 eV off."}}, "run_times": {"this_property": ["Our DFT code, r²SCAN single point, 2 runs (10 atoms): 11 s (36 k-points) and 11 s (144 k-points) on 4 vCPUs (AMD EPYC).", "Our DFT code, r²SCAN single point with band energies, 2 runs (10 atoms, 36 k-points): 9 s (bands at 19 k-points) and 16 s (bands at 49 k-points) on 4 vCPUs (AMD EPYC).", "Our DFT code, HSE06 single point with band energies (10 atoms, 75 k-points, bands at 2 k-points): 58 s on 16 vCPUs (AMD EPYC).", "Our DFT code, r²SCAN single point with band energies (10 atoms, 75 k-points, bands at 4 k-points): 7 s on 4 vCPUs (AMD EPYC).", "Our DFT code, r²SCAN DFPT Γ-point phonons, permittivity and Born charges with their ground state (10 atoms, 75 k-points, further k-points of its own for the field's response): 44 s on 16 vCPUs (AMD EPYC).", "pydefect, finite-size charge corrections, 22 runs: 2 to 3 s each on 4 vCPUs (Intel Xeon), summing to 45 s.", "Its runs, timed or not, include those on the perfect crystal, and any on an element, but not those behind its hull of competing phases."]}}